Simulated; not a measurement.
{"formula": "CsBeH3", "space_group": "C2/m", "property": "refractive index and optical absorption", "method": {"name": "r²SCAN by independent particles, moved to HSE06's gap, without excitons, local fields, phonons or spin–orbit coupling", "program": "dft", "known_error": "In our tests on 54 crystals with direct gaps over 1.2 eV, it missed the refractive index measured below the gap by 3% on average, while Abbe numbers were about a quarter too high, and absorption near the edge was often only half the measured."}, "notes": ["Coordinates of k are in the reciprocal axes of the conventional cell.", "The remaining notes are on the crystal's structure and ground state.", "The gap in r²SCAN is typically 20 to 30% too narrow, by our tests."], "structure": {"cell": {"a": 9.689, "b": 7.237, "c": 4.843, "beta": 92.97}, "sites": [["Cs", "4i", 0.1864, 0, 0.3304], ["Be", "4g", 0, 0.3557, 0], ["H", "4i", 0.4156, 0, 0.8482], ["H", "8j", 0.082, 0.2476, 0.8266]], "relaxed_in": "r²SCAN", "starting_structure": "a guess, made by putting other elements into another crystal's structure, and relaxing or resizing it with learned potentials"}, "values": {"refractive_index_at_long_wavelengths": 1.64, "electronic_permittivity": 2.7, "refractive_index_at_589_nm": 1.67, "refractive_index_at_589_nm_by_polarisation": {"at 19° from c": 1.65, "at 16° from a": 1.67, "along b": 1.7}, "birefringence_at_long_wavelengths": 0.045, "birefringence_at_589_nm": 0.05, "abbe_number": 35, "onset_of_direct_absorption_at_1_per_μm_eV": 5.68, "onset_above_band_gap_eV": 0.48, "onset_of_direct_absorption_at_10_per_μm_eV": 6.15, "direct_absorption_at_589_nm_per_μm": 0, "efficiency_of_an_ideal_solar_cell_0.5_μm_thick_by_direct_absorption_percent": 0.0}, "ground_state": {"method": "r²SCAN", "program": "dft", "energy_above_hull_meV_per_atom": 0, "magnetic_order": "none"}, "notes_on_the_results": {"notes": ["Every transition is moved up by 0.66 eV, which makes the least direct gap 5.63 eV, as in HSE06. The band gap in HSE06 is 5.20 eV, and without phonons nothing is absorbed between the two.", "The transition across r²SCAN's least direct gap, at a point near k = (0.44, 0.34, 0.33), is weak: its Kane energy 2|p|²/m is 0.23 eV, as a mean over polarisations. The first transition at that point whose mean Kane energy is 1 eV or more lies 1.20 eV higher.", "Some polarisation reaches 1 per μm at 5.63 eV, and at 6.05 eV all of them do, a spread of 0.42 eV. The first polarisation lies at 6° from c and the last nearly perpendicular to the bc plane, 89° apart.", "Up to 13 eV, the mean ε₂, smoothed by 0.1 eV, has a peak of 4.7 at 7.9 eV.", "The onsets share the error of HSE06's gap. In our tests on crystals other than halides to which it gave 4 to 6 eV, HSE06 missed 14 measured band gaps by 0.4 eV on average, nearly always too narrow, and 28 edges of absorption by as much, either way."]}, "run_times": {"this_property": ["HSE06 single point with band energies (10 atoms, 36 k-points, bands at 9 k-points): 9 s on 16 vCPUs (AMD EPYC).", "r²SCAN single point with independent-particle optics (10 atoms, 96 k-points, 48-point k-mesh for the optics, 49 bands, k·p interpolation between the k-points): 14 s on 4 vCPUs (AMD EPYC).", "r²SCAN single point with independent-particle optics (10 atoms, 96 k-points, 1 k-point for the optics, 22 empty bands): 7 s on 4 vCPUs (AMD EPYC).", "Together these used 3.8 vCPU-minutes."]}}